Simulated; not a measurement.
{"formula": "AgBeCl3", "space_group": "P2_1/c", "property": "spin–orbit splittings at the band edges", "method": {"name": "r²SCAN with spin–orbit coupling", "program": "dft", "known_error": "In our tests on 11 semiconductors with no atom heavier than tellurium, r²SCAN's split-off energies were typically 5% under the measured ones (in Carrier and Wei, arXiv:cond-mat/0403409), while its gaps are usually too narrow, and its spin splittings have had only one test against measurement (Sakano et al., arXiv:1205.3005)."}, "notes": ["The bands, and so the gap, were made self-consistent with spin–orbit coupling, with no atom moved.", "The crystal has an inversion, which with time reversal keeps every level twofold, so no band's spins are split.", "Coordinates of k are in the reciprocal axes of the conventional cell.", "The remaining notes are on the crystal's structure and ground state.", "r²SCAN+rVV10 puts Cu's and Ag's filled d levels too high, so such a compound's gap is typically 1 to 2 eV too narrow, and can close."], "values": {"r²SCAN_gap_without_the_coupling_eV": 3.71, "r²SCAN_gap_with_the_coupling_eV": 3.67, "valence_top_at": "near k = (0, 0.42, 0)", "conduction_bottom_at": "Γ", "valence_spin_splitting_meV": 0, "valence_spin_splitting_coefficient_α_eV_Å": 0, "conduction_spin_splitting_meV": 0, "conduction_spin_splitting_coefficient_α_eV_Å": 0}, "structure": {"cell": {"a": 6.329, "b": 6.771, "c": 11.264, "beta": 113.25}, "sites": [["Ag", "4e", 0.2101, 0.1153, 0.2456], ["Be", "4e", 0.3743, 0.6001, 0.3889], ["Cl", "4e", 0.1533, 0.6877, 0.8834], ["Cl", "4e", 0.2951, 0.1492, 0.9743], ["Cl", "4e", 0.3756, 0.5377, 0.2186]], "relaxed_in": "r²SCAN+rVV10", "starting_structure": "a calculated one from the Alexandria database"}, "ground_state": {"method": "r²SCAN+rVV10", "program": "dft", "energy_above_hull_meV_per_atom": 38, "magnetic_order": "none"}, "notes_on_the_results": {"notes": ["Without the coupling, neither edge is a threefold level that lies clear of the other bands, so no split-off energy is given."]}, "run_times": {"this_property": ["r²SCAN single point (20 atoms, 24 k-points): 16 s on 4 vCPUs (Intel Xeon).", "r²SCAN single point (20 atoms, 90 k-points): 11 s on 16 vCPUs (Intel Xeon).", "r²SCAN single point with band energies (20 atoms, 24 k-points, bands at 74 k-points): 22 s on 16 vCPUs (Intel Xeon).", "r²SCAN single point with band energies (20 atoms, 24 k-points, bands at 10 k-points): 46 s on 4 vCPUs (Intel Xeon).", "r²SCAN+SOC single point with band energies (20 atoms, 24 k-points, with a search for the band edges over many further k-points): 21 s on 16 vCPUs (Intel Xeon).", "Together these used 19 vCPU-minutes."]}}